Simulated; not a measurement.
{"formula": "SrNiGe", "space_group": "Pnma", "property": "vacancy", "of": {"defect": "Ge vacancy", "charge": 0}, "method": {"name": "r²SCAN supercell, relaxed in a fixed cell", "program": "dft", "known_error": "In 25 pure metals the vacancy's energy was 0.3 eV from the measured one on average and up to 1.1 eV off; no alloy or metallic compound was checked, and of magnetic compounds only two oxides, whose O vacancies were 0.3 and 0.9 eV too high."}, "notes": ["It is in a supercell of 48 atoms that repeats every 10.1 Å.", "In the compound the chemical potential of Ge is at most its element's, and wherever it is lower, the vacancy costs less by as much."], "structure": {"cell": {"a": 5.72, "b": 4.142, "c": 11.416}, "sites": [["Sr", "4c", 0.1199, 0.25, 0.1443], ["Ni", "4c", 0.0992, 0.25, 0.4563], ["Ge", "4c", 0.3656, 0.25, 0.8733]], "relaxed_in": "r²SCAN", "starting_structure": "a measured one from the Crystallography Open Database"}, "values": {"formation_energy_with_its_atom_put_in_its_element_eV": 2.77, "the_same_with_no_atom_moved_eV": 2.88, "element_as": "Ge (space group Fd-3m)", "change_of_net_moment_muB": 0.0}, "ground_state": {"method": "r²SCAN", "program": "dft", "energy_above_hull_meV_per_atom": 0, "magnetic_order": "none"}, "notes_on_the_results": {"notes": ["Relaxing moves the nearest atoms: 3 Ni by 0.05 Å inwards.", "A learned potential (PET-OMat) gave DFT its first guess, and found no other low minimum by pushing the atoms around this vacancy."]}, "run_times": {"this_property": ["The learned potential PET-OMat, relaxations of a supercell with a vacancy (47 atoms, 1 defect position): 35 s on 16 vCPUs (AMD EPYC).", "r²SCAN relaxation in a fixed cell, 2 runs (16 k-points): 42 s (48 atoms, 4 steps) and 54 s (47 atoms, 5 steps) on 16 vCPUs (AMD EPYC).", "r²SCAN single point, 5 runs: from 15 s (12 atoms, 512 k-points) to 3.5 min (47 atoms, 128 k-points) on 16 vCPUs (AMD EPYC), summing to 7.0 min.", "r²SCAN single point (12 atoms, 64 k-points): 13 s on 4 vCPUs (AMD EPYC).", "Together these used 2.5 vCPU-hours.", "Its runs, timed or not, include those on the perfect crystal, but not any shared ones behind its element's energy."]}}